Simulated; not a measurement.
{"formula": "HfB2", "space_group": "P6/mmm", "property": "the elastic constants, and the bulk, shear and Young's moduli", "method": {"name": "small strains, starting from the crystal as relaxed in rVV10", "program": "VASP 6.6.1", "run_in": "rVV10", "as_run": ["VASP strained the relaxed crystal, in rVV10."], "in_general": "The cell is strained slightly along each independent direction, its atoms are relaxed, and the elastic constants are read from the stresses, in the ground state's own method and magnetic order. The moduli are Hill's means for a dense polycrystal at 0 K. They say how a perfect crystal gives at first, and nothing of when it yields or breaks. Our DFT code, VASP or ABINIT gives the forces and stresses, and our own scripts fit the constants to them. Outside our DFT code they also relax the atoms, and they correct VASP's stress for its cutoff."}, "notes": ["VASP strained the relaxed crystal, in rVV10."], "values": {"bulk_modulus_in_GPa": 251, "shear_modulus_in_GPa": 236, "Young's_modulus_in_GPa": 540}, "structure": {"cell": {"a": 3.148, "c": 3.516}, "sites": [["Hf", "1a", 0, 0, 0], ["B", "2d", "1/3", "2/3", 0.5]], "relaxed_in": "rVV10", "starting_structure": "a measured one from the Crystallography Open Database"}, "notes_on_the_results": {"notes": ["Elastic constants in GPa (atoms relaxed under strains of about 2%, x along a and y in the plane of a and b): C₁₁ = 589, C₁₂ = 70.3, C₁₃ = 129, C₃₃ = 437, C₄₄ = 256.", "A polycrystal, by Hill's mean: bulk modulus 251 GPa, shear modulus 236 GPa, Young's modulus 540 GPa, Poisson's ratio 0.14."]}, "run_times": {"this_calculation": ["The learned potential PET-OMat, finite-difference Hessian to precondition DFT's relaxation, 4 runs (3 atoms): 1 to 9 s each on 4 vCPUs (AMD EPYC), summing to 19 s.", "VASP, rVV10 relaxation in a fixed cell for the elastic constants, 4 runs (3 atoms, 11,109 k-points): from 54 s (1 step) to 7.8 min (2 steps) on 16 vCPUs, summing to 13 min.", "Together these used 3.4 vCPU-hours."]}}